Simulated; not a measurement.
{"formula": "LaPd2As2", "space_group": "I4/mmm", "property": "plasma frequency and Fermi velocity", "method": {"name": "r²SCAN", "program": "The DFT code and BoltzTraP2 26.3.1", "known_error": "In our tests on 28 metals, its plasma frequencies missed the measured ones by 13% in the median and were mostly too high, most of all in the magnets Fe and FeSn, at 1.7 and 2.6 times the measured."}, "notes": ["BoltzTraP2 interpolated the bands from 180 irreducible k-points. The sums over the Fermi surface are at 300 K, without spin–orbit coupling. The plasma frequency is Drude's, unscreened. All electrons are taken to have one mean free path λ, which isn't calculated. Correlations that make electrons heavier are left out.", "The remaining notes are on the crystal's structure and ground state.", "A real form can lie above another if it is made at high pressure or temperature. DFT can also misrank two forms, as r²SCAN puts rutile above anatase, and hcp Co above bcc."], "caution": "The crystal's structure or ground state is in some doubt; see the notes after the results.", "values": {"plasma_frequency_eV": 4.11, "rms_fermi_velocity_1e5_m_per_s": 6.38, "resistivity_times_mean_free_path_1e-16_ohm_m2": 19.1, "lowest_plasma_frequency_eV": 3.87, "highest_plasma_frequency_eV": 4.56, "resistivity_times_mean_free_path_along_best_axis_1e-16_ohm_m2": 15.2, "resistivity_times_mean_free_path_along_worst_axis_1e-16_ohm_m2": 21.8}, "structure": {"cell": {"a": 4.338, "c": 10.403}, "sites": [["La", "2a", 0, 0, 0], ["Pd", "4d", 0, 0.5, 0.25], ["As", "4e", 0, 0, 0.3794]], "relaxed_in": "r²SCAN", "starting_structure": "a calculated one from the Materials Project"}, "ground_state": {"method": "r²SCAN", "program": "dft", "energy_above_hull_meV_per_atom": 24, "magnetic_order": "none"}, "notes_on_the_results": {"notes": ["The plasma frequency is 3.87 eV in the ab plane and 4.56 along c, with a root mean square of 4.11.", "The resistivity times λ is 21.8 × 10⁻¹⁶ Ω m² in the ab plane and 15.2 along c, with a harmonic mean of 19.1.", "The remaining notes are on the crystal's structure and ground state.", "The crystal lies 24 meV per atom above another structure of this formula, one built by analogy with a form of LaNi₂As₂, in space group P4/nmm."]}, "run_times": {"this_property": ["r²SCAN single point with band energies, 3 runs (5 atoms, 512 k-points): from 8 s (bands at 89 k-points) to 30 s (bands at 320 k-points) on 4 vCPUs, summing to 50 s.", "BoltzTraP2, band interpolation and Boltzmann transport, 2 runs (5 atoms, 3 bands): 6 s (89 irreducible k-points) and 7 s (180 irreducible k-points) on 4 vCPUs (AMD EPYC).", "Together these used 4.2 vCPU-minutes."]}}